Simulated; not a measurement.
{"formula": "TiSb2", "space_group": "I4/mcm", "property": "electron–phonon coupling and superconductivity", "method": {"name": "Harmonic phonons and their coupling to the electrons by linear response in r²SCAN, without spin–orbit coupling, and then the isotropic Eliashberg equations, with an assumed μ* of 0.13, the conventional value (arXiv:cond-mat/9604124), which we take at the phonons' root mean square energy", "program": "dft", "known_error": "In our tests on 39 superconductors it gave 0.3 to 5.5 times the measured transition temperature, and typically 1.3 times, on 20 its λ was typically 1.5 times the value inferred from experiment, and a few metals that hardly superconduct, or don't, got transitions of up to 12 K."}, "notes": ["The mesh of phonons stands for a supercell 11 Å wide. The electrons' smearing of 0.4 eV, with which the phonons were calculated, can hide a weak charge-density wave. For the sums over the Fermi surface, the phonons and their coupling were interpolated onto a much denser mesh.", "A transition temperature of zero means that none was found down to 0.1 K."], "caution": "Some of these results are doubtful; see the notes after them.", "structure": {"cell": {"a": 6.695, "c": 5.804}, "sites": [["Ti", "4a", 0, 0, 0.25], ["Sb", "8h", 0.1518, 0.6518, 0]], "relaxed_in": "r²SCAN", "starting_structure": "a measured one from the Crystallography Open Database"}, "values": {"electron_phonon_coupling_lambda": 0.1, "lambda_by_the_element_that_moves": {"Ti": 0.03, "Sb": 0.06}, "three_lowest_branches_share_of_lambda_percent": 25, "most_strongly_coupled_share_of_the_zone_that_gives_half_of_lambda_percent": 22, "superconducting_temperature_K": 0.0, "superconducting_temperature_at_other_mu_star_K": {"0.10": 0, "0.16": 0}, "superconducting_temperature_anisotropic_K": 0.0, "sommerfeld_coefficient_with_phonon_enhancement_mJ_per_K2_per_mol_of_formula_units": 1.1, "states_of_both_spins_at_fermi_level_per_eV_per_atom": 0.15, "plasma_energy_eV": 1.6, "root_mean_square_fermi_speed_1e6_m_per_s": 0.38, "coupling_weighted_logarithmic_mean_phonon_energy_meV": 15, "coupling_weighted_root_mean_square_phonon_energy_meV": 20, "lambda_times_mean_square_phonon_energy_meV2": 36, "phonon_energy_below_which_half_of_lambda_lies_meV": 14, "highest_phonon_energy_meV": 34}, "ground_state": {"method": "r²SCAN", "program": "dft", "energy_above_hull_meV_per_atom": 0, "magnetic_order": "none"}, "notes_on_the_results": {"notes": ["The density of states is averaged over much less than 0.1 eV, and a mean over that range differs from it.", "With an eighth of the points on the mesh for the Fermi surface, λ comes out within 1%. The density of states on the mesh for the Fermi surface is 7% below the converged one, so λ is probably about as much too low. The figure that is given for the states at the Fermi level is the converged one, and not the mesh's. There were 2 runs, in which the phonons' mesh, the k-points and the Fermi surface's mesh stood for supercells of the following widths. At 11, 33 and 89 Å, the Fermi surface wasn't well resolved, and λ was 0.096. The run at 11, 33 and 122 Å gave this result. The phonons' own mesh wasn't refined.", "The remaining notes are on the crystal's structure and ground state.", "Learned potentials relaxed some other structures of this formula and put them higher, and DFT didn't calculate them, so one may still be lower."]}, "run_times": {"this_property": ["r²SCAN single point, 2 runs (6 atoms): 3 s (4×4×4 k-mesh) and 9 s (9×9×9 k-mesh) on 4 vCPUs.", "r²SCAN relaxation (6 atoms, 7×7×7 k-mesh, 2 steps): 5 s on 4 vCPUs (Intel Xeon 6975P-C).", "r²SCAN DFPT electron–phonon coupling with its ground state, Boltzmann resistivity and Eliashberg equations (6 atoms, 6×6×6 k-mesh, 2×2×2 q-mesh, 16×16×16 fine k- and q-mesh): 13 min on 16 vCPUs (AMD EPYC).", "r²SCAN DFPT electron–phonon coupling with its ground state, Boltzmann resistivity and Eliashberg equations (6 atoms, 6×6×6 k-mesh, 2×2×2 q-mesh, 22×22×22 fine k- and q-mesh): 14 min on 60 vCPUs (Intel Xeon).", "Together these used 17 vCPU-hours."]}}